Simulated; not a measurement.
{"step": "Al(CH3)2* + RuCl4* → Al(CH3)2Cl* + RuCl3*", "face": "RuAl(110)", "about": "Part of a network of reactions for the thermal atomic layer deposition of RuAl on itself. The slab was cut from the crystal at rev-vdW-DF2's lattice (a = 2.993 Å), and is 6.3 Å thick, with its lowest 50% of atoms held and Al and Ru outermost. In rev-vdW-DF2 its surface energy is 42% above that of the lowest face that was tried, (100), at chemical potentials midway between those of the film's equilibria with its two neighbouring solids. In rev-vdW-DF2's tests of this slab with Cl, CO and an adatom, a finer k-mesh than the energies' moved an energy of adsorption by up to 0.007 eV (0.4%), a wider cell (where the site was the same) by 0.01 eV (0.6%), and more held layers by 0.05 eV (2.7%), where the percentages are of those energies' mean size. The clean slab has no moment in rev-vdW-DF2, but r²SCAN+rVV10 has a magnetic state that is 1 meV an atom lower, which isn't used.", "method": "Plane-wave PAW DFT in our DFT code. rev-vdW-DF2 made the structures and vibrations, from starts that learned potentials proposed, and r²SCAN+rVV10, optB88-vdW and RPBE are single points on those structures. optB88-vdW is close kin to rev-vdW-DF2, so their agreement shows little, and RPBE has no dispersion, so it binds large fragments too weakly. A star marks what is adsorbed. Each fragment is alone in its cell on a clean face, where a film that grows is crowded and rough. Energies are electronic, with no zero-point energy unless they say so. The slab is Al32Ru32, with its lowest 32 atoms held, in a cell of 1.01 nm² by 25 Å, with a dipole correction. Its k-mesh is 2×2 shifted for structures and 3×3 for energies, which are extrapolated from a Gaussian smearing of 0.2 eV. Each energy had a search for lower electronic states. rev-vdW-DF2's also tested for a magnet, and the other methods have spin only where it found one. Wavenumbers are with the slab held still, so by the reduced mass the stretch of a bond to one of its atoms is too low, by up to about half where that atom is much the lighter. Reactants and products are each at their lowest found, and apart, from runs that aren't among those timed here. For a metal complex that any cycle doses, a whole silane, H2, O2, O3 and N2O, that is only among the forms in which it lands from the gas. Atoms count as bonded within 1.22 times the sum of their covalent radii plus 0.1 Å, and hollows of different stacking aren't told apart.", "search": "The learned potential PET-MAD began 18 scans and 40 guesses with the bonds half made, and refined the lowest, which it also tried at 24 other places. Another learned potential climbed from 32 copies of the lowest tops. A second search began from a low pose of Al(CH3)2* that DFT had relaxed. DFT tried 5 of the lowest paths, and a lower one may exist. Moves between sites and conformers are taken to be faster than the step. One calculator jumped between all these structures, which is the likely cause of any warning on its trajectory's energy.", "known_errors": ["Against 15 barriers of small molecules on Ru, Rh, Ir and NiAl, derived from measurements (three are those of functionals that match molecular beams, one of them RPBE), the mean absolute error was 0.41 eV (46% of the mean size) in rev-vdW-DF2, 0.50 (55%) in r²SCAN+rVV10, 0.35 (39%) in optB88-vdW and 0.16 (18%) in RPBE. On average rev-vdW-DF2 put the 7 from the gas 0.56 eV (77%) too low, the 5 splittings on the surface 0.29 eV (31%) too low and the 3 recombinations 0.28 eV (22%) too high. In rev-vdW-DF2, 29 differences between them of over 0.2 eV (0.87 on average) were 58% off, and 86% had the right sign. So rev-vdW-DF2 missed our pass mark (0.2 eV and 25%, with differences under 50% off and 85% right in sign). RPBE met it. Trends between faces are barely tested. No measured case had a halogen, a precursor or a large ligand, or was on Mo or a silicide.", "In all 26 whole reactions that were checked against tabulated enthalpies (of metal halides, carbonyls and RuO₄), all four methods put the way from the gaseous precursor to the film too far uphill, by a mean 1.6 to 1.9 eV a molecule (47% to 57% of the mean size). Their spread doesn't show this error, and how it's shared among the steps is unknown.", "A random 162 steps were searched again on PET-MAD alone, about three times as hard and from another seed. In rev-vdW-DF2 its top was over 0.1 eV lower (about 14% of a typical barrier) in 24, and that much higher in 11. Only 10 of the lower ones were converged saddles that lead to the products, and those were at most 0.5 eV lower.", "As a test of the program alone, VASP made r²SCAN+rVV10 single points on the same structures for 1099 steps of smaller fragments without spin. Its barriers differed from our DFT code's by a mean 0.004 eV (0.6% of their mean size), and by at most 0.03."], "outcome": "The top is a saddle that was converged on DFT's forces, with a negative curvature along its mode. DFT relaxations from its two sides gave the structures before and after it. Those could stop at 0.05 eV/Å, so either may be a shelf and no true minimum.", "top_above_the_reactants_eV": {"rev-vdW-DF2": 0.56, "r²SCAN+rVV10": 0.54, "optB88-vdW": 0.56, "RPBE": 0.85, "range": "0.31 eV, 49% of their mean size (0.02 eV without RPBE)"}, "reaction_energy_eV": {"rev-vdW-DF2": 0.39, "r²SCAN+rVV10": 0.4, "optB88-vdW": 0.4, "RPBE": 0.45, "range": "0.06 eV, 15% of their mean size (0.01 eV without RPBE)", "signs": "agree"}, "rates": {"about": "By transition-state theory, at kT/h over the highest in free energy of the top and the two sides, with no tunnelling, diffusion or count of equivalent paths. Where two fragments meet, a constant is per site, and is to be multiplied by both coverages. The adsorbate's atoms vibrate harmonically on a rigid slab, with imaginary modes and those under 50 cm⁻¹ raised to that, which understates the entropy of what is loosely bound.", "°C": [200, 300, 400], "forward": {"rev-vdW-DF2_zero_point_change_to_the_top_eV": -0.01, "rev-vdW-DF2_prefactor_over_the_top_at_300_°C_per_s": "2.8e+12", "log10_rate_constant_per_s": {"rev-vdW-DF2": [6.6, 7.7, 8.4], "r²SCAN+rVV10": [6.9, 7.9, 8.6], "optB88-vdW": [6.6, 7.7, 8.4], "RPBE": [3.5, 5.1, 6.2], "range": [3.4, 2.8, 2.4], "range_without_RPBE": [0.3, 0.2, 0.2]}}, "backward": {"rev-vdW-DF2_zero_point_change_to_the_top_eV": -0.01, "rev-vdW-DF2_prefactor_over_the_top_at_300_°C_per_s": "1.3e+12", "log10_rate_constant_per_s": {"rev-vdW-DF2": [10.4, 10.7, 10.9], "r²SCAN+rVV10": [10.8, 11.0, 11.2], "optB88-vdW": [10.5, 10.8, 11.0], "RPBE": [8.0, 8.7, 9.2], "range": [2.8, 2.3, 2.0], "range_without_RPBE": [0.4, 0.3, 0.3]}}}, "in_rev-vdW-DF2": {"apart": {"Al(CH3)2*": "Al to 2 Al and 2 Ru; C to 1 Ru", "RuCl4*": "Ru to 1 Al; Cl to 1 Ru (×4)", "Al(CH3)2Cl*": "Al to 1 Al and 2 Ru; C to 1 Ru; Cl to 1 Ru", "RuCl3*": "Ru to 2 Al and 2 Ru; Cl to 1 Ru; Cl to 2 Ru (×2)"}, "along_the_path": {"before": {"eV_against_the_top_on_the_structures_mesh": -0.11, "parting_Ru10–Cl11_Å": 2.42, "forming_Al1–Cl11_Å": 2.95, "bonded": "Al to 1 Al and 2 Ru; C to 1 Ru; Ru to 2 Al and 2 Ru; Cl to 1 Al and 1 Ru (×2); Cl to 2 Ru (×2)"}, "top": {"eV_against_the_top_on_the_structures_mesh": 0.0, "parting_Ru10–Cl11_Å": 2.81, "forming_Al1–Cl11_Å": 2.48, "bonded": "Al to 1 Al and 2 Ru; C to 1 Ru; Ru to 2 Al and 2 Ru; Cl to 1 Ru; Cl to 1 Al and 1 Ru; Cl to 2 Ru (×2)"}, "after": {"eV_against_the_top_on_the_structures_mesh": -0.15, "parting_Ru10–Cl11_Å": 3.54, "forming_Al1–Cl11_Å": 2.25, "bonded": "Al to 1 Al and 2 Ru; C to 1 Ru; Ru to 2 Al and 2 Ru; Cl to 1 Ru (×2); Cl to 2 Ru (×2)"}}, "at_the_top": {"bonds_to_the_slab_Å": {"Al1–Ru(s)": [2.5, 2.58], "Al1–Al(s)": [2.74], "C2–Ru(s)": [2.34], "Ru10–Al(s)": [2.52, 2.56], "Ru10–Ru(s)": [2.84, 2.87], "Cl11–Ru(s)": [2.57], "Cl12–Ru(s)": [2.49], "Cl12–Al(s)": [2.79], "Cl13–Ru(s)": [2.44, 2.71], "Cl14–Ru(s)": [2.43, 2.63]}, "own_bonds_Å": {"Al1–C2": 2.14, "Al1–C6": 1.96, "Al1–Cl11": 2.48, "Ru10–Cl11": 2.81, "Ru10–Cl12": 2.43, "Ru10–Cl13": 2.38, "Ru10–Cl14": 2.4}, "bader_charge_e": -1.29, "bader_charges_e": {"Al1": 2.02, "C2": -0.53, "C6": -0.7, "Ru10": -0.06, "Cl11": -0.65, "Cl12": -0.48, "Cl13": -0.46, "Cl14": -0.46}, "work_function_eV": {"clean": 4.91, "with_it": 4.8}, "d_band_centre_of_the_bonded_atoms_when_clean_eV": -0.83, "largest_move_of_a_slab_atom_Å": 0.24, "wavenumbers_cm-1": "109i 59 64 70 82 99 109 119 127 134 143 147 154 162 173 178 182 186 214 219 236 241 266 291 420 599 627 652 677 690 1175 1228 1369 1394 1397 1419 2772 2934 2983 3005 3020 3035", "structure_Å": "Al1 0.00 0.00 2.11; C2 0.25 2.10 2.47; H3 1.23 2.14 2.97; H4 -0.47 1.69 3.24; H5 -0.13 3.12 2.39; C6 0.89 -0.82 3.66; H7 1.96 -0.56 3.67; H8 0.44 -0.49 4.60; H9 0.81 -1.92 3.61; Ru10 -4.73 -2.18 1.92; Cl11 -2.24 -1.02 2.48; Cl12 -6.95 -3.11 2.28; Cl13 -3.82 -4.36 2.17; Cl14 -5.56 0.06 2.11; Al(s) 1.36 -0.90 -0.09; Ru(s) 0.45 1.55 0.21; Ru(s) -1.25 -1.04 0.11; Al(s) -3.80 -0.98 -0.13; Al(s) -5.60 -3.33 -0.15; Ru(s) -6.39 -0.84 0.01; Ru(s) -3.00 -3.45 0.06; Ru(s) -8.14 -3.35 0.10; Ru(s) -4.63 -5.76 0.00; Ru(s) -4.73 1.48 0.07"}}, "run_times": ["a search for a fragment's poses with the learned potential PET-MAD (73 atoms): 451 s on 16 vCPUs (AMD EPYC).", "a search for a step's saddles with the learned potential PET-MAD, 2 runs (78 atoms): 1,667 to 1,673 s each on 16 vCPUs (AMD EPYC).", "rev-vdW-DF2 search for a saddle and its ends in our DFT code, with the learned potential PET-MAD choosing the steps, 3 runs (78 atoms): 516 to 6,294 s each on 16 vCPUs (AMD EPYC, Intel Xeon).", "rev-vdW-DF2 relaxation of a slab in our DFT code (64 atoms): 22 s on 16 vCPUs (AMD EPYC).", "rev-vdW-DF2 single point on a slab in our DFT code, with a search for lower electronic states, 3 runs (64 to 78 atoms): 15 to 615 s each on 16 vCPUs (AMD EPYC, Intel Xeon).", "r²SCAN+rVV10 single point on a slab in our DFT code, with a search for lower electronic states, 2 runs (64 to 78 atoms): 102 to 202 s each on 16 vCPUs (AMD EPYC, Intel Xeon).", "optB88-vdW single point on a slab in our DFT code, with a search for lower electronic states, 2 runs (64 to 78 atoms): 29 to 58 s each on 16 vCPUs (AMD EPYC, Intel Xeon).", "RPBE single point on a slab in our DFT code, with a search for lower electronic states, 2 runs (64 to 78 atoms): 24 to 55 s each on 16 vCPUs (AMD EPYC, Intel Xeon).", "searches for saddles and their ends with a learned potential, and not DFT (78 atoms): 40 s on one shared H100.", "rev-vdW-DF2 force constants of an adsorbate by finite differences in our DFT code, 3 runs (78 atoms): 492 to 1,283 s each on 16 vCPUs (AMD EPYC, Intel Xeon)."]}